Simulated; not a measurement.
{"material": "amorphous La₀.₈B₀.₂O₁.₅ on 4H-SiC", "family": "amorphous insulators on GaN and silicon carbide", "design": {"channel": "4H-SiC", "host": "La", "guest": "B", "share": 0.2, "nitrogen": 0}, "what": "one periodic stack of amorphous La₀.₈B₀.₂O₁.₅ and 4H-SiC(0001), with two interfaces", "formula": "La29B7C120H24O66Si120", "method": "Quenched from the melt with the learned potential PET-MAD, and partly relaxed in r²SCAN with the channel's inner planes held. The barriers use this stack's line-up, HSE06 edges for the channel, and dielectric-dependent PBE0 edges for the vibrating glass. The channel is two mirrored halves, whose backs are capped with hydrogen and face each other across a gap.", "check_against_measurements": {"summary": "Barriers for holes were compared with 18 photoemission values from three groups, mostly of simple oxides on GaN. A change of insulator within one group's values was 0.63 eV off, against 1.03 eV for predicting no change, but among the metal oxides alone it was hardly better than predicting no change. Barriers for electrons failed the same check (1.6 eV off, no better than no change), and oxynitrides, the interface's own dipole and the other properties are unchecked.", "properties": {"barrier for holes": {"bar": "missed, with an error in a change of 0.63 eV, where 0.5 was allowed and predicting no change gives 1.03", "least_change_taken_as_resolved": "0.65 eV"}}, "failed": {"barrier for electrons": "an error in a change of 1.63 eV, against a bar of 0.50 and 1.60 for predicting no change"}}, "caveats": ["The hybrid's gaps of these glasses can miss those of real films by about 2 eV either way. Silica's is 9.9 eV against a measured 8.9 (Afanas'ev and Stesmans, 2000), and MgO's barriers on GaN are 2.3 eV for holes and 0.1 for electrons, against a measured 1.2 and 2.8 (Supardan and colleagues, 2019)."], "caution": "Some of these results are doubtful; see the notes after them.", "quench_ps": 13.8, "barriers_ev": {"electrons": 0.998, "holes": 1.5}, "r2scan_gap_at_one_k_point_ev": 1.134, "largest_force_left_ev_angstrom": 0.039, "structure_from_learned_potential": {"lattice_angstrom": [[9.228, 5.328, 0.0], [-9.228, 5.328, 0.0], [0.0, 0.0, 45.665]], "sites_fractional": [["Si", 0.0006, 0.4947, 0.6008], ["Si", 0.1681, 0.8367, 0.6028], ["Si", 0.0016, 0.0017, 0.6043], ["Si", 0.1695, 0.3357, 0.6019], ["Si", 0.3366, 0.6718, 0.5992], ["Si", 0.3393, 0.1714, 0.5984], ["Si", 0.5027, 0.497, 0.5987], ["Si", 0.6614, 0.8329, 0.5978], ["Si", 0.5007, 0.9983, 0.5984], ["Si", 0.6659, 0.3344, 0.5988], ["Si", 0.8342, 0.6701, 0.6023], ["Si", 0.8331, 0.1675, 0.6022], ["C", 0.1664, 0.6675, 0.5877], ["C", 0.334, 0.0007, 0.5869], ["C", 0.1677, 0.1672, 0.5881], ["C", 0.3359, 0.5023, 0.5873], ["C", 0.4988, 0.8342, 0.5838], ["C", 0.5023, 0.3345, 0.5839], ["C", 0.6673, 0.6672, 0.5867], ["C", 0.8343, 0.0004, 0.5882], ["C", 0.6676, 0.1675, 0.5868], ["C", 0.8351, 0.502, 0.5876], ["C", 0.0014, 0.8362, 0.5882], ["C", 0.0011, 0.3303, 0.5868], ["Si", 0.1662, 0.667, 0.5456], ["Si", 0.3328, 0.9996, 0.5451], ["Si", 0.1659, 0.1662, 0.5458], ["Si", 0.3334, 0.5002, 0.5452], ["Si", 0.4995, 0.8334, 0.5436], ["Si", 0.5004, 0.3335, 0.5437], ["Si", 0.6672, 0.6667, 0.545], ["Si", 0.8344, 0.0006, 0.5458], ["Si", 0.6672, 0.1669, 0.545], ["Si", 0.834, 0.5009, 0.5455], ["Si", 0.0003, 0.8342, 0.5461], ["Si", 0.0001, 0.3324, 0.5454], ["C", 0.1667, 0.5, 0.5313], ["C", 0.3333, 0.8333, 0.5313], ["C", 0.1667, 1.0, 0.5313], ["C", 0.3333, 0.3333, 0.5313], ["C", 0.5, 0.6667, 0.5313], ["C", 0.5, 0.1667, 0.5313], ["C", 0.6667, 0.5, 0.5313], ["C", 0.8333, 0.8333, 0.5313], ["C", 0.6667, 1.0, 0.5313], ["C", 0.8333, 0.3333, 0.5313], ["C", 0.0, 0.6667, 0.5313], ["C", 0.0, 0.1667, 0.5313], ["Si", 0.1667, 0.5, 0.4898], ["Si", 0.3333, 0.8333, 0.4898], ["Si", 0.1667, 1.0, 0.4898], ["Si", 0.3333, 0.3333, 0.4898], ["Si", 0.5, 0.6667, 0.4898], ["Si", 0.5, 0.1667, 0.4898], ["Si", 0.6667, 0.5, 0.4898], ["Si", 0.8333, 0.8333, 0.4898], ["Si", 0.6667, 1.0, 0.4898], ["Si", 0.8333, 0.3333, 0.4898], ["Si", 0.0, 0.6667, 0.4898], ["Si", 0.0, 0.1667, 0.4898], ["C", 0.1667, 0.6667, 0.476], ["C", 0.3333, 0.0, 0.476], ["C", 0.1667, 0.1667, 0.476], ["C", 0.3333, 0.5, 0.476], ["C", 0.5, 0.8333, 0.476], ["C", 0.5, 0.3333, 0.476], ["C", 0.6667, 0.6667, 0.476], ["C", 0.8333, 0.0, 0.476], ["C", 0.6667, 0.1667, 0.476], ["C", 0.8333, 0.5, 0.476], ["C", 0.0, 0.8333, 0.476], ["C", 0.0, 0.3333, 0.476], ["Si", 0.1667, 0.6667, 0.4347], ["Si", 0.3333, 0.0, 0.4347], ["Si", 0.1667, 0.1667, 0.4347], ["Si", 0.3333, 0.5, 0.4347], ["Si", 0.5, 0.8333, 0.4347], ["Si", 0.5, 0.3333, 0.4347], ["Si", 0.6667, 0.6667, 0.4347], ["Si", 0.8333, 0.0, 0.4347], ["Si", 0.6667, 0.1667, 0.4347], ["Si", 0.8333, 0.5, 0.4347], ["Si", 0.0, 0.8333, 0.4347], ["Si", 0.0, 0.3333, 0.4347], ["C", 1.0, 0.5, 0.421], ["C", 0.1667, 0.8333, 0.421], ["C", 0.0, 0.0, 0.421], ["C", 0.1667, 0.3333, 0.421], ["C", 0.3333, 0.6667, 0.421], ["C", 0.3333, 0.1667, 0.421], ["C", 0.5, 0.5, 0.421], ["C", 0.6667, 0.8333, 0.421], ["C", 0.5, 1.0, 0.421], ["C", 0.6667, 0.3333, 0.421], ["C", 0.8333, 0.6667, 0.421], ["C", 0.8333, 0.1667, 0.421], ["Si", 1.0, 0.5, 0.3796], ["Si", 0.1667, 0.8333, 0.3796], ["Si", 0.0, 0.0, 0.3796], ["Si", 0.1667, 0.3333, 0.3796], ["Si", 0.3333, 0.6667, 0.3796], ["Si", 0.3333, 0.1667, 0.3796], ["Si", 0.5, 0.5, 0.3796], ["Si", 0.6667, 0.8333, 0.3796], ["Si", 0.5, 1.0, 0.3796], ["Si", 0.6667, 0.3333, 0.3796], ["Si", 0.8333, 0.6667, 0.3796], ["Si", 0.8333, 0.1667, 0.3796], ["C", 0.1667, 0.6667, 0.3658], ["C", 0.3333, 0.0, 0.3658], ["C", 0.1667, 0.1667, 0.3658], ["C", 0.3333, 0.5, 0.3658], ["C", 0.5, 0.8333, 0.3658], ["C", 0.5, 0.3333, 0.3658], ["C", 0.6667, 0.6667, 0.3658], ["C", 0.8333, 0.0, 0.3658], ["C", 0.6667, 0.1667, 0.3658], ["C", 0.8333, 0.5, 0.3658], ["C", 0.0, 0.8333, 0.3658], ["C", 0.0, 0.3333, 0.3658], ["H", 0.1667, 0.6667, 0.3423], ["H", 0.3333, 0.0, 0.3423], ["H", 0.1667, 0.1667, 0.3423], ["H", 0.3333, 0.5, 0.3423], ["H", 0.5, 0.8333, 0.3423], ["H", 0.5, 0.3333, 0.3423], ["H", 0.6667, 0.6667, 0.3423], ["H", 0.8333, 0.0, 0.3423], ["H", 0.6667, 0.1667, 0.3423], ["H", 0.8333, 0.5, 0.3423], ["H", 0.0, 0.8333, 0.3423], ["H", 0.0, 0.3333, 0.3423], ["Si", 0.0007, 0.5039, 0.9976], ["Si", 0.1673, 0.8327, 0.0099], ["Si", 0.9995, 0.0078, 0.0004], ["Si", 0.1709, 0.3382, 0.0023], ["Si", 0.3374, 0.6623, 0.9999], ["Si", 0.3343, 0.1718, 0.9993], ["Si", 0.4987, 0.5006, 0.0012], ["Si", 0.6671, 0.8399, 0.0003], ["Si", 0.4916, 0.9948, 0.9993], ["Si", 0.6656, 0.3334, 0.997], ["Si", 0.8321, 0.6669, 0.997], ["Si", 0.8339, 0.169, 0.9983], ["C", 0.1701, 0.6654, 0.0133], ["C", 0.3323, 0.0039, 0.0147], ["C", 0.1679, 0.1696, 0.0143], ["C", 0.3354, 0.5012, 0.016], ["C", 0.4969, 0.8324, 0.0138], ["C", 0.5016, 0.3348, 0.0132], ["C", 0.6679, 0.6695, 0.0126], ["C", 0.8337, 0.004, 0.0142], ["C", 0.6633, 0.1647, 0.0118], ["C", 0.8331, 0.5012, 0.0121], ["C", 0.9987, 0.835, 0.0129], ["C", 0.0005, 0.3366, 0.0127], ["Si", 0.1673, 0.6654, 0.0558], ["Si", 0.3341, 0.0017, 0.0562], ["Si", 0.167, 0.1675, 0.0554], ["Si", 0.3341, 0.5005, 0.0562], ["Si", 0.4996, 0.8331, 0.0551], ["Si", 0.5006, 0.3337, 0.0548], ["Si", 0.667, 0.6668, 0.0546], ["Si", 0.8334, 0.0013, 0.0552], ["Si", 0.6664, 0.1665, 0.0541], ["Si", 0.8325, 0.4996, 0.054], ["Si", 0.9987, 0.8334, 0.0556], ["Si", 0.9992, 0.3337, 0.0546], ["C", 0.1667, 0.5, 0.0688], ["C", 0.3333, 0.8333, 0.0688], ["C", 0.1667, 1.0, 0.0688], ["C", 0.3333, 0.3333, 0.0688], ["C", 0.5, 0.6667, 0.0688], ["C", 0.5, 0.1667, 0.0688], ["C", 0.6667, 0.5, 0.0688], ["C", 0.8333, 0.8333, 0.0688], ["C", 0.6667, 1.0, 0.0688], ["C", 0.8333, 0.3333, 0.0688], ["C", 0.0, 0.6667, 0.0688], ["C", 0.0, 0.1667, 0.0688], ["Si", 0.1667, 0.5, 0.1103], ["Si", 0.3333, 0.8333, 0.1103], ["Si", 0.1667, 1.0, 0.1103], ["Si", 0.3333, 0.3333, 0.1103], ["Si", 0.5, 0.6667, 0.1103], ["Si", 0.5, 0.1667, 0.1103], ["Si", 0.6667, 0.5, 0.1103], ["Si", 0.8333, 0.8333, 0.1103], ["Si", 0.6667, 1.0, 0.1103], ["Si", 0.8333, 0.3333, 0.1103], ["Si", 0.0, 0.6667, 0.1103], ["Si", 0.0, 0.1667, 0.1103], ["C", 0.1667, 0.6667, 0.1241], ["C", 0.3333, 0.0, 0.1241], ["C", 0.1667, 0.1667, 0.1241], ["C", 0.3333, 0.5, 0.1241], ["C", 0.5, 0.8333, 0.1241], ["C", 0.5, 0.3333, 0.1241], ["C", 0.6667, 0.6667, 0.1241], ["C", 0.8333, 0.0, 0.1241], ["C", 0.6667, 0.1667, 0.1241], ["C", 0.8333, 0.5, 0.1241], ["C", 0.0, 0.8333, 0.1241], ["C", 0.0, 0.3333, 0.1241], ["Si", 0.1667, 0.6667, 0.1654], ["Si", 0.3333, 0.0, 0.1654], ["Si", 0.1667, 0.1667, 0.1654], ["Si", 0.3333, 0.5, 0.1654], ["Si", 0.5, 0.8333, 0.1654], ["Si", 0.5, 0.3333, 0.1654], ["Si", 0.6667, 0.6667, 0.1654], ["Si", 0.8333, 0.0, 0.1654], ["Si", 0.6667, 0.1667, 0.1654], ["Si", 0.8333, 0.5, 0.1654], ["Si", 0.0, 0.8333, 0.1654], ["Si", 0.0, 0.3333, 0.1654], ["C", 1.0, 0.5, 0.1791], ["C", 0.1667, 0.8333, 0.1791], ["C", 0.0, 0.0, 0.1791], ["C", 0.1667, 0.3333, 0.1791], ["C", 0.3333, 0.6667, 0.1791], ["C", 0.3333, 0.1667, 0.1791], ["C", 0.5, 0.5, 0.1791], ["C", 0.6667, 0.8333, 0.1791], ["C", 0.5, 1.0, 0.1791], ["C", 0.6667, 0.3333, 0.1791], ["C", 0.8333, 0.6667, 0.1791], ["C", 0.8333, 0.1667, 0.1791], ["Si", 1.0, 0.5, 0.2206], ["Si", 0.1667, 0.8333, 0.2206], ["Si", 0.0, 0.0, 0.2206], ["Si", 0.1667, 0.3333, 0.2206], ["Si", 0.3333, 0.6667, 0.2206], ["Si", 0.3333, 0.1667, 0.2206], ["Si", 0.5, 0.5, 0.2206], ["Si", 0.6667, 0.8333, 0.2206], ["Si", 0.5, 1.0, 0.2206], ["Si", 0.6667, 0.3333, 0.2206], ["Si", 0.8333, 0.6667, 0.2206], ["Si", 0.8333, 0.1667, 0.2206], ["C", 0.1667, 0.6667, 0.2344], ["C", 0.3333, 0.0, 0.2344], ["C", 0.1667, 0.1667, 0.2344], ["C", 0.3333, 0.5, 0.2344], ["C", 0.5, 0.8333, 0.2344], ["C", 0.5, 0.3333, 0.2344], ["C", 0.6667, 0.6667, 0.2344], ["C", 0.8333, 0.0, 0.2344], ["C", 0.6667, 0.1667, 0.2344], ["C", 0.8333, 0.5, 0.2344], ["C", 0.0, 0.8333, 0.2344], ["C", 0.0, 0.3333, 0.2344], ["H", 0.1667, 0.6667, 0.2578], ["H", 0.3333, 0.0, 0.2578], ["H", 0.1667, 0.1667, 0.2578], ["H", 0.3333, 0.5, 0.2578], ["H", 0.5, 0.8333, 0.2578], ["H", 0.5, 0.3333, 0.2578], ["H", 0.6667, 0.6667, 0.2578], ["H", 0.8333, 0.0, 0.2578], ["H", 0.6667, 0.1667, 0.2578], ["H", 0.8333, 0.5, 0.2578], ["H", 0.0, 0.8333, 0.2578], ["H", 0.0, 0.3333, 0.2578], ["La", 0.2402, 0.2745, 0.7543], ["O", 0.8304, 0.6771, 0.638], ["O", 0.1643, 0.7108, 0.7678], ["La", 0.3611, 0.1448, 0.8305], ["O", 0.176, 0.08, 0.9108], ["O", 0.5738, 0.6439, 0.7023], ["La", 0.6166, 0.7117, 0.9274], ["La", 0.643, 0.157, 0.6747], ["O", 0.7565, 0.2194, 0.7553], ["La", 0.6596, 0.4937, 0.7144], ["O", 0.3312, 0.1627, 0.964], ["O", 0.0762, 0.7474, 0.9117], ["O", 0.4712, 0.4953, 0.9651], ["O", 0.8085, 0.9775, 0.9104], ["O", 0.0303, 0.0869, 0.7782], ["O", 0.8527, 0.4773, 0.7968], ["O", 0.8775, 0.7334, 0.6996], ["O", 0.7365, 0.0349, 0.8651], ["O", 0.6251, 0.8259, 0.6335], ["O", 0.1309, 0.8481, 0.7067], ["La", 0.1456, 0.9223, 0.9469], ["O", 0.4941, 0.337, 0.7476], ["O", 0.6384, 0.3295, 0.6349], ["O", 0.3374, 0.6257, 0.9642], ["O", 0.2348, 0.6145, 0.863], ["La", 0.3327, 0.8054, 0.7115], ["La", 0.249, 0.1037, 0.6783], ["La", 0.9172, 0.0692, 0.8222], ["O", 0.0366, 0.2963, 0.7373], ["La", 0.4515, 0.3001, 0.9162], ["O", 0.8682, 0.531, 0.863], ["La", 0.0691, 0.8977, 0.8716], ["O", 0.454, 0.9733, 0.9645], ["O", 0.8278, 0.6117, 0.7583], ["B", 0.0027, 0.8499, 0.7093], ["O", 0.1295, 0.1272, 0.8465], ["B", 0.3042, 0.7654, 0.7782], ["O", 0.2854, 0.0709, 0.7803], ["B", 0.3333, 0.4846, 0.9541], ["O", 0.8108, 0.8564, 0.8666], ["O", 0.4441, 0.3557, 0.862], ["B", 0.7844, 0.5491, 0.7859], ["O", 0.3652, 0.702, 0.6353], ["La", 0.0323, 0.2032, 0.9274], ["O", 0.5021, 0.9722, 0.6344], ["La", 0.0535, 0.8763, 0.7738], ["La", 0.839, 0.0622, 0.7457], ["O", 0.8409, 0.6804, 0.9616], ["O", 0.841, 0.1719, 0.9626], ["O", 0.5097, 0.8459, 0.6762], ["O", 0.3334, 0.4738, 0.9232], ["B", 0.5111, 0.3368, 0.6455], ["La", 0.2575, 0.4158, 0.8425], ["La", 0.0616, 0.6086, 0.8278], ["La", 0.6697, 0.576, 0.8542], ["O", 0.5052, 0.6504, 0.8379], ["O", 0.6522, 0.5339, 0.9071], ["B", 0.4954, 0.8381, 0.6454], ["La", 0.8443, 0.4923, 0.9249], ["O", 0.0176, 0.527, 0.9627], ["O", 0.4836, 0.8164, 0.9042], ["O", 0.4237, 0.8435, 0.7601], ["O", 0.3744, 0.1995, 0.6342], ["O", 0.8245, 0.1694, 0.6379], ["O", 0.3273, 0.735, 0.8061], ["O", 0.0073, 0.0169, 0.965], ["La", 0.535, 0.6747, 0.7882], ["O", 0.9993, 0.4778, 0.6363], ["O", 0.2008, 0.359, 0.9665], ["O", 0.0059, 0.9713, 0.7197], ["O", 0.9989, 0.3832, 0.9078], ["O", 0.1799, 0.5681, 0.6944], ["O", 0.5027, 0.326, 0.6764], ["La", 0.0011, 0.6428, 0.6668], ["O", 0.1725, 0.8451, 0.6386], ["La", 0.7682, 0.2799, 0.8533], ["O", 0.7291, 0.9022, 0.7892], ["La", 0.0145, 0.3023, 0.6766], ["O", 0.6617, 0.8575, 0.9654], ["O", 0.5068, 0.4673, 0.6346], ["La", 0.6311, 0.0561, 0.9295], ["O", 0.9928, 0.3242, 0.8321], ["O", 0.5727, 0.1472, 0.8223], ["O", 0.8368, 0.4068, 0.6986], ["B", 0.7837, 0.9548, 0.8808], ["La", 0.2095, 0.6176, 0.9134], ["O", 0.6832, 0.5652, 0.8017], ["La", 0.7782, 0.8645, 0.6728], ["O", 0.2961, 0.9387, 0.858], ["La", 0.3744, 0.525, 0.6725], ["O", 0.6324, 0.2401, 0.9007], ["O", 0.2287, 0.2893, 0.6961], ["O", 0.1815, 0.3474, 0.6375], ["O", 0.8043, 0.0792, 0.695], ["O", 0.3135, 0.4294, 0.7939], ["La", 0.5165, 0.1393, 0.7604], ["O", 0.0024, 0.0078, 0.6407], ["La", 0.457, 0.8469, 0.8529], ["La", 0.9527, 0.4472, 0.7463], ["O", 0.4457, 0.0604, 0.7086], ["O", 0.6623, 0.3332, 0.9613], ["O", 0.0217, 0.8086, 0.8212]]}, "structure_after_r2scan": {"lattice_angstrom": [[9.228, 5.328, 0.0], [-9.228, 5.328, 0.0], [0.0, 0.0, 45.665]], "sites_fractional": [["Si", 0.0, 0.493, 0.6003], ["Si", 0.1664, 0.8341, 0.6027], ["Si", 0.9998, 0.9996, 0.6038], ["Si", 0.1688, 0.3341, 0.6014], ["Si", 0.3357, 0.6692, 0.599], ["Si", 0.3379, 0.1689, 0.5985], ["Si", 0.502, 0.4949, 0.5986], ["Si", 0.6609, 0.8309, 0.5975], ["Si", 0.4996, 0.9957, 0.5986], ["Si", 0.6649, 0.332, 0.5987], ["Si", 0.8334, 0.6687, 0.6019], ["Si", 0.8321, 0.1661, 0.6018], ["C", 0.166, 0.6659, 0.5875], ["C", 0.3332, 0.9987, 0.587], ["C", 0.167, 0.1656, 0.588], ["C", 0.3356, 0.5005, 0.587], ["C", 0.4981, 0.8325, 0.5837], ["C", 0.5012, 0.3322, 0.5839], ["C", 0.6664, 0.6653, 0.5865], ["C", 0.8331, 0.9989, 0.5878], ["C", 0.6663, 0.1655, 0.5866], ["C", 0.8341, 0.5001, 0.5874], ["C", 0.0006, 0.8346, 0.5879], ["C", 0.0004, 0.3289, 0.5864], ["Si", 0.1662, 0.6667, 0.5456], ["Si", 0.3327, 0.9993, 0.5453], ["Si", 0.1658, 0.1658, 0.5458], ["Si", 0.3335, 0.5, 0.5452], ["Si", 0.4994, 0.8332, 0.5437], ["Si", 0.5002, 0.3331, 0.5438], ["Si", 0.667, 0.6663, 0.545], ["Si", 0.8341, 0.0003, 0.5457], ["Si", 0.6668, 0.1664, 0.5451], ["Si", 0.8337, 0.5004, 0.5456], ["Si", 0.0002, 0.8338, 0.5461], ["Si", 0.9999, 0.332, 0.5454], ["C", 0.1667, 0.5, 0.5313], ["C", 0.3333, 0.8333, 0.5313], ["C", 0.1667, 1.0, 0.5313], ["C", 0.3333, 0.3333, 0.5313], ["C", 0.5, 0.6667, 0.5313], ["C", 0.5, 0.1667, 0.5313], ["C", 0.6667, 0.5, 0.5313], ["C", 0.8333, 0.8333, 0.5313], ["C", 0.6667, 1.0, 0.5313], ["C", 0.8333, 0.3333, 0.5313], ["C", 0.0, 0.6667, 0.5313], ["C", 0.0, 0.1667, 0.5313], ["Si", 0.1667, 0.5, 0.4898], ["Si", 0.3333, 0.8333, 0.4898], ["Si", 0.1667, 1.0, 0.4898], ["Si", 0.3333, 0.3333, 0.4898], ["Si", 0.5, 0.6667, 0.4898], ["Si", 0.5, 0.1667, 0.4898], ["Si", 0.6667, 0.5, 0.4898], ["Si", 0.8333, 0.8333, 0.4898], ["Si", 0.6667, 1.0, 0.4898], ["Si", 0.8333, 0.3333, 0.4898], ["Si", 0.0, 0.6667, 0.4898], ["Si", 0.0, 0.1667, 0.4898], ["C", 0.1667, 0.6667, 0.476], ["C", 0.3333, 0.0, 0.476], ["C", 0.1667, 0.1667, 0.476], ["C", 0.3333, 0.5, 0.476], ["C", 0.5, 0.8333, 0.476], ["C", 0.5, 0.3333, 0.476], ["C", 0.6667, 0.6667, 0.476], ["C", 0.8333, 0.0, 0.476], ["C", 0.6667, 0.1667, 0.476], ["C", 0.8333, 0.5, 0.476], ["C", 0.0, 0.8333, 0.476], ["C", 0.0, 0.3333, 0.476], ["Si", 0.1667, 0.6667, 0.4347], ["Si", 0.3333, 0.0, 0.4347], ["Si", 0.1667, 0.1667, 0.4347], ["Si", 0.3333, 0.5, 0.4347], ["Si", 0.5, 0.8333, 0.4347], ["Si", 0.5, 0.3333, 0.4347], ["Si", 0.6667, 0.6667, 0.4347], ["Si", 0.8333, 0.0, 0.4347], ["Si", 0.6667, 0.1667, 0.4347], ["Si", 0.8333, 0.5, 0.4347], ["Si", 0.0, 0.8333, 0.4347], ["Si", 0.0, 0.3333, 0.4347], ["C", 1.0, 0.5, 0.421], ["C", 0.1667, 0.8333, 0.421], ["C", 0.0, 0.0, 0.421], ["C", 0.1667, 0.3333, 0.421], ["C", 0.3333, 0.6667, 0.421], ["C", 0.3333, 0.1667, 0.421], ["C", 0.5, 0.5, 0.421], ["C", 0.6667, 0.8333, 0.421], ["C", 0.5, 1.0, 0.421], ["C", 0.6667, 0.3333, 0.421], ["C", 0.8333, 0.6667, 0.421], ["C", 0.8333, 0.1667, 0.421], ["Si", 1.0, 0.5, 0.3796], ["Si", 0.1667, 0.8333, 0.3796], ["Si", 0.0, 0.0, 0.3796], ["Si", 0.1667, 0.3333, 0.3796], ["Si", 0.3333, 0.6667, 0.3796], ["Si", 0.3333, 0.1667, 0.3796], ["Si", 0.5, 0.5, 0.3796], ["Si", 0.6667, 0.8333, 0.3796], ["Si", 0.5, 1.0, 0.3796], ["Si", 0.6667, 0.3333, 0.3796], ["Si", 0.8333, 0.6667, 0.3796], ["Si", 0.8333, 0.1667, 0.3796], ["C", 0.1667, 0.6667, 0.3658], ["C", 0.3333, 0.0, 0.3658], ["C", 0.1667, 0.1667, 0.3658], ["C", 0.3333, 0.5, 0.3658], ["C", 0.5, 0.8333, 0.3658], ["C", 0.5, 0.3333, 0.3658], ["C", 0.6667, 0.6667, 0.3658], ["C", 0.8333, 0.0, 0.3658], ["C", 0.6667, 0.1667, 0.3658], ["C", 0.8333, 0.5, 0.3658], ["C", 0.0, 0.8333, 0.3658], ["C", 0.0, 0.3333, 0.3658], ["H", 0.1667, 0.6667, 0.3423], ["H", 0.3333, 0.0, 0.3423], ["H", 0.1667, 0.1667, 0.3423], ["H", 0.3333, 0.5, 0.3423], ["H", 0.5, 0.8333, 0.3423], ["H", 0.5, 0.3333, 0.3423], ["H", 0.6667, 0.6667, 0.3423], ["H", 0.8333, 0.0, 0.3423], ["H", 0.6667, 0.1667, 0.3423], ["H", 0.8333, 0.5, 0.3423], ["H", 0.0, 0.8333, 0.3423], ["H", 0.0, 0.3333, 0.3423], ["Si", 0.0001, 0.5036, 0.9974], ["Si", 0.1667, 0.832, 0.0103], ["Si", 0.999, 0.0067, 0.0003], ["Si", 0.1697, 0.337, 0.0021], ["Si", 0.3374, 0.6616, 0.9998], ["Si", 0.3338, 0.1716, 0.9992], ["Si", 0.498, 0.4994, 0.0011], ["Si", 0.6665, 0.8393, 0.0], ["Si", 0.49, 0.9928, 0.999], ["Si", 0.665, 0.3324, 0.9967], ["Si", 0.8311, 0.6657, 0.9968], ["Si", 0.8332, 0.1678, 0.9981], ["C", 0.1698, 0.6654, 0.0132], ["C", 0.3314, 0.0028, 0.0146], ["C", 0.1672, 0.1689, 0.0143], ["C", 0.3345, 0.5002, 0.0159], ["C", 0.4967, 0.8316, 0.0138], ["C", 0.5014, 0.3343, 0.0132], ["C", 0.667, 0.6688, 0.0124], ["C", 0.8334, 0.003, 0.0141], ["C", 0.6624, 0.1636, 0.0116], ["C", 0.8324, 0.5003, 0.012], ["C", 0.9983, 0.8339, 0.0129], ["C", 0.9998, 0.3361, 0.0126], ["Si", 0.1674, 0.6651, 0.0558], ["Si", 0.3341, 0.0018, 0.0562], ["Si", 0.1669, 0.1675, 0.0552], ["Si", 0.3341, 0.5003, 0.056], ["Si", 0.4996, 0.8328, 0.0549], ["Si", 0.5005, 0.3337, 0.0546], ["Si", 0.6666, 0.6664, 0.0543], ["Si", 0.8334, 0.0013, 0.0549], ["Si", 0.6662, 0.166, 0.0538], ["Si", 0.8321, 0.499, 0.0538], ["Si", 0.9984, 0.8332, 0.0557], ["Si", 0.9988, 0.3333, 0.0544], ["C", 0.1667, 0.5, 0.0688], ["C", 0.3333, 0.8333, 0.0688], ["C", 0.1667, 1.0, 0.0688], ["C", 0.3333, 0.3333, 0.0688], ["C", 0.5, 0.6667, 0.0688], ["C", 0.5, 0.1667, 0.0688], ["C", 0.6667, 0.5, 0.0688], ["C", 0.8333, 0.8333, 0.0688], ["C", 0.6667, 1.0, 0.0688], ["C", 0.8333, 0.3333, 0.0688], ["C", 0.0, 0.6667, 0.0688], ["C", 0.0, 0.1667, 0.0688], ["Si", 0.1667, 0.5, 0.1103], ["Si", 0.3333, 0.8333, 0.1103], ["Si", 0.1667, 1.0, 0.1103], ["Si", 0.3333, 0.3333, 0.1103], ["Si", 0.5, 0.6667, 0.1103], ["Si", 0.5, 0.1667, 0.1103], ["Si", 0.6667, 0.5, 0.1103], ["Si", 0.8333, 0.8333, 0.1103], ["Si", 0.6667, 1.0, 0.1103], ["Si", 0.8333, 0.3333, 0.1103], ["Si", 0.0, 0.6667, 0.1103], ["Si", 0.0, 0.1667, 0.1103], ["C", 0.1667, 0.6667, 0.1241], ["C", 0.3333, 0.0, 0.1241], ["C", 0.1667, 0.1667, 0.1241], ["C", 0.3333, 0.5, 0.1241], ["C", 0.5, 0.8333, 0.1241], ["C", 0.5, 0.3333, 0.1241], ["C", 0.6667, 0.6667, 0.1241], ["C", 0.8333, 0.0, 0.1241], ["C", 0.6667, 0.1667, 0.1241], ["C", 0.8333, 0.5, 0.1241], ["C", 0.0, 0.8333, 0.1241], ["C", 0.0, 0.3333, 0.1241], ["Si", 0.1667, 0.6667, 0.1654], ["Si", 0.3333, 0.0, 0.1654], ["Si", 0.1667, 0.1667, 0.1654], ["Si", 0.3333, 0.5, 0.1654], ["Si", 0.5, 0.8333, 0.1654], ["Si", 0.5, 0.3333, 0.1654], ["Si", 0.6667, 0.6667, 0.1654], ["Si", 0.8333, 0.0, 0.1654], ["Si", 0.6667, 0.1667, 0.1654], ["Si", 0.8333, 0.5, 0.1654], ["Si", 0.0, 0.8333, 0.1654], ["Si", 0.0, 0.3333, 0.1654], ["C", 1.0, 0.5, 0.1791], ["C", 0.1667, 0.8333, 0.1791], ["C", 0.0, 0.0, 0.1791], ["C", 0.1667, 0.3333, 0.1791], ["C", 0.3333, 0.6667, 0.1791], ["C", 0.3333, 0.1667, 0.1791], ["C", 0.5, 0.5, 0.1791], ["C", 0.6667, 0.8333, 0.1791], ["C", 0.5, 1.0, 0.1791], ["C", 0.6667, 0.3333, 0.1791], ["C", 0.8333, 0.6667, 0.1791], ["C", 0.8333, 0.1667, 0.1791], ["Si", 1.0, 0.5, 0.2206], ["Si", 0.1667, 0.8333, 0.2206], ["Si", 0.0, 0.0, 0.2206], ["Si", 0.1667, 0.3333, 0.2206], ["Si", 0.3333, 0.6667, 0.2206], ["Si", 0.3333, 0.1667, 0.2206], ["Si", 0.5, 0.5, 0.2206], ["Si", 0.6667, 0.8333, 0.2206], ["Si", 0.5, 1.0, 0.2206], ["Si", 0.6667, 0.3333, 0.2206], ["Si", 0.8333, 0.6667, 0.2206], ["Si", 0.8333, 0.1667, 0.2206], ["C", 0.1667, 0.6667, 0.2344], ["C", 0.3333, 0.0, 0.2344], ["C", 0.1667, 0.1667, 0.2344], ["C", 0.3333, 0.5, 0.2344], ["C", 0.5, 0.8333, 0.2344], ["C", 0.5, 0.3333, 0.2344], ["C", 0.6667, 0.6667, 0.2344], ["C", 0.8333, 0.0, 0.2344], ["C", 0.6667, 0.1667, 0.2344], ["C", 0.8333, 0.5, 0.2344], ["C", 0.0, 0.8333, 0.2344], ["C", 0.0, 0.3333, 0.2344], ["H", 0.1667, 0.6667, 0.2578], ["H", 0.3333, 0.0, 0.2578], ["H", 0.1667, 0.1667, 0.2578], ["H", 0.3333, 0.5, 0.2578], ["H", 0.5, 0.8333, 0.2578], ["H", 0.5, 0.3333, 0.2578], ["H", 0.6667, 0.6667, 0.2578], ["H", 0.8333, 0.0, 0.2578], ["H", 0.6667, 0.1667, 0.2578], ["H", 0.8333, 0.5, 0.2578], ["H", 0.0, 0.8333, 0.2578], ["H", 0.0, 0.3333, 0.2578], ["La", 0.2365, 0.2602, 0.7546], ["O", 0.8296, 0.6754, 0.6376], ["O", 0.1532, 0.6928, 0.7674], ["La", 0.3571, 0.1442, 0.8292], ["O", 0.176, 0.0755, 0.9107], ["O", 0.5618, 0.6271, 0.7049], ["La", 0.6131, 0.7073, 0.9278], ["La", 0.6426, 0.1526, 0.6748], ["O", 0.7467, 0.2047, 0.752], ["La", 0.6532, 0.4829, 0.7157], ["O", 0.3314, 0.1623, 0.9639], ["O", 0.0757, 0.7443, 0.9115], ["O", 0.4701, 0.4929, 0.965], ["O", 0.8061, 0.9779, 0.9098], ["O", 0.0252, 0.0728, 0.7781], ["O", 0.8413, 0.458, 0.797], ["O", 0.8707, 0.7246, 0.6999], ["O", 0.7269, 0.0252, 0.8642], ["O", 0.6249, 0.8219, 0.6331], ["O", 0.1243, 0.8339, 0.7063], ["La", 0.1485, 0.9218, 0.9464], ["O", 0.4861, 0.3158, 0.7476], ["O", 0.6363, 0.3243, 0.6347], ["O", 0.3372, 0.624, 0.964], ["O", 0.23, 0.6092, 0.8633], ["La", 0.3278, 0.7931, 0.7106], ["La", 0.2527, 0.0954, 0.6794], ["La", 0.9118, 0.0615, 0.8217], ["O", 0.0347, 0.2882, 0.7384], ["La", 0.4504, 0.2979, 0.9161], ["O", 0.8581, 0.516, 0.8634], ["La", 0.0666, 0.8914, 0.871], ["O", 0.4482, 0.9686, 0.9643], ["O", 0.8201, 0.5986, 0.7593], ["B", 0.9986, 0.84, 0.7091], ["O", 0.1246, 0.1173, 0.8458], ["B", 0.2929, 0.7459, 0.7778], ["O", 0.2766, 0.0528, 0.7797], ["B", 0.3321, 0.4818, 0.9542], ["O", 0.8075, 0.8525, 0.8667], ["O", 0.4427, 0.3523, 0.862], ["B", 0.7744, 0.5318, 0.7866], ["O", 0.3652, 0.6968, 0.635], ["La", 0.0309, 0.1982, 0.9278], ["O", 0.5014, 0.9674, 0.6346], ["La", 0.0429, 0.8587, 0.7743], ["La", 0.8392, 0.0531, 0.7448], ["O", 0.8391, 0.6784, 0.9614], ["O", 0.8403, 0.1706, 0.9624], ["O", 0.5081, 0.835, 0.6761], ["O", 0.3327, 0.4704, 0.923], ["B", 0.5098, 0.3323, 0.6455], ["La", 0.2573, 0.4126, 0.8431], ["La", 0.0522, 0.5921, 0.8279], ["La", 0.6711, 0.5766, 0.8541], ["O", 0.5026, 0.6477, 0.8375], ["O", 0.6515, 0.5326, 0.9071], ["B", 0.4946, 0.8318, 0.6453], ["La", 0.843, 0.4887, 0.9247], ["O", 0.0194, 0.5306, 0.9626], ["O", 0.4798, 0.8123, 0.9043], ["O", 0.413, 0.8206, 0.7597], ["O", 0.3724, 0.196, 0.6343], ["O", 0.8235, 0.169, 0.6374], ["O", 0.3158, 0.7181, 0.8059], ["O", 0.007, 0.0135, 0.9649], ["La", 0.5292, 0.6649, 0.7879], ["O", 0.9984, 0.4755, 0.6356], ["O", 0.1993, 0.3576, 0.9663], ["O", 0.0056, 0.9645, 0.7186], ["O", 0.9996, 0.3776, 0.9083], ["O", 0.1743, 0.5586, 0.6936], ["O", 0.503, 0.3219, 0.6764], ["La", 0.9937, 0.6331, 0.6665], ["O", 0.1671, 0.8384, 0.6385], ["La", 0.7556, 0.2677, 0.8521], ["O", 0.7269, 0.8908, 0.7881], ["La", 0.0143, 0.2954, 0.6754], ["O", 0.6609, 0.8573, 0.9651], ["O", 0.5063, 0.4639, 0.6345], ["La", 0.629, 0.0521, 0.9297], ["O", 0.9847, 0.3151, 0.8321], ["O", 0.5614, 0.1294, 0.8207], ["O", 0.8338, 0.3998, 0.6976], ["B", 0.7788, 0.9508, 0.8804], ["La", 0.2094, 0.6139, 0.9138], ["O", 0.6705, 0.544, 0.8021], ["La", 0.7819, 0.8608, 0.6716], ["O", 0.2912, 0.9368, 0.8563], ["La", 0.3746, 0.5178, 0.6727], ["O", 0.6257, 0.2314, 0.9005], ["O", 0.2263, 0.2801, 0.696], ["O", 0.1805, 0.3463, 0.637], ["O", 0.8047, 0.0714, 0.694], ["O", 0.3126, 0.4146, 0.7948], ["La", 0.5095, 0.1199, 0.7613], ["O", 0.9957, 0.0034, 0.6401], ["La", 0.4491, 0.8418, 0.8522], ["La", 0.9456, 0.4355, 0.7455], ["O", 0.437, 0.0485, 0.7069], ["O", 0.662, 0.3319, 0.9611], ["O", 0.0051, 0.7871, 0.8216]]}, "definitions": "The barrier for holes is the channel's valence edge less the insulator's, and that for electrons is the insulator's conduction edge less the channel's. By our own rule, the glass's valence edge passes over one filled level for every 20 anions, which in oxides usually puts it 0.2 to 0.7 eV under the highest, and with nitrogen can put it further. Its conduction edge passes over up to as many empty levels that are spread over fewer than ten atoms.", "notes_on_the_results": {"known_limit": "Against 12 measured cases on GaN and SiC, ten of this method's conduction edges were within about 0.8 eV, as often high as low. MgO's was about 3 eV too low, and that of an oxide of Al and Ti 1.5 eV too high. So a change in the barrier for electrons between insulators was no better than predicting none. "}, "run_times": ["r²SCAN and HSE06 on the channel's crystal (8 atoms): 8 s on 16 vCPUs (Intel Xeon).", "melt, quench and vibrations of the glass with PET-MAD, 6 runs (100 atoms): 1,336 to 2,156 s each on 4 vCPUs (AMD EPYC).", "r²SCAN relaxation of the glass in the DFT code, 6 runs (100 atoms): 276 to 1,097 s each on 16 vCPUs (AMD EPYC, Intel Xeon).", "levels of the glass in the DFT code, once with HSE06 and twice with dielectric-dependent PBE0, 6 runs (100 atoms): 235 to 538 s each on 16 vCPUs (AMD EPYC, Intel Xeon).", "melt and quench of the insulator on the channel with PET-MAD, 10 runs (270 atoms): 1,146 to 1,769 s each on 16 vCPUs (AMD EPYC).", "r²SCAN relaxation of the stack in the DFT code, 10 runs (366 atoms): 271 to 1,052 s each on 16 vCPUs (AMD EPYC, Intel Xeon)."]}